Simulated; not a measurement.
{"formula": "C14H11ClN2O4S", "space_group": "P2_1", "property": "relaxed structure and formation energy", "method": {"name": "r²SCAN+rVV10", "program": "dft", "known_error": "On molecular and organic crystals with hydrogen in our tests, none with a Hubbard U, it put 14 formation energies 0.1 eV per atom below their measured enthalpies, and made volumes 5% too small, on average. Its competing phases and elements may have used any of our builds. Put on one zero, their energies agreed within 0.13 meV per atom in nine of ten, but about one magnetic run in fifty ended in another state."}, "notes": ["The hull is built from a list of measured and predicted phases of these elements, in the same method. Most of those were relaxed by a learned potential and then loosely by DFT, which in a few left the potential's cell as it was.", "The formation energy leaves out zero-point energy, which matters with so much hydrogen, and in our tests those of compounds rich in N–H bonds lay 0.06 to 0.19 eV per atom below their measured enthalpies.", "The cohesive energy is relative to free atoms, and not to free molecules.", "An organic compound can lie far above the hull and still keep, since its bonds change only over high barriers.", "The groups are judged by their atoms' distances, and leave out bonds to metals.", "A label such as C1 counts that element's sites, in the structure's order.", "The formation energy is relative to graphite, H₂ molecules, O₂ molecules, N₂ molecules, orthorhombic S₈ and Cl₂ molecules.", "Our list of phases has no other structure of this formula, so none was compared.", "In a crystal of molecules, the gap in r²SCAN+rVV10 was typically 35 to 45% narrower than by G₀W₀ in our tests."], "values": {"formation_energy_eV_per_atom": -0.254, "energy_above_hull_meV_per_atom": 264, "cohesive_energy_eV_per_atom": 5.07, "band_gap_eV": 3.6, "gap_is_direct": false, "least_direct_gap_eV": 3.62, "density_g_per_cm3": 1.69, "volume_Å3_per_atom": 10.09, "magnetic_order": "none", "covalent_groups_of_non_metals_per_formula_unit": {"C14H11ClN2O4S": 1}, "dimensions_of_bonding": 0, "is_polar": true, "nearest_neighbours_Å": {"H–O": 0.99, "H–N": 1.01, "C–H": 1.08, "C–O": 1.23, "C–C": 1.38, "O–S": 1.45, "C–Cl": 1.73}, "neighbours": {"C1": "1 O at 1.23 Å, 1 N at 1.36 Å and 1 C at 1.48 Å", "C2, C5, C7, C10, C11, C12 and C14": "1 H at 1.08 Å and 2 C at 1.38 to 1.39 Å (C–C–C 117 to 121°)", "C3, C6 and C8": "3 C at 1.38 to 1.52 Å", "C4": "1 O at 1.40 Å, 1 N at 1.47 Å and 2 C at 1.52 Å", "C9": "2 C at 1.39 and 1.40 Å (120° apart) and 1 S at 1.77 Å", "C13": "2 C at 1.39 and 1.40 Å (120° apart) and 1 Cl at 1.73 Å", "H1, H5, H7, H8, H9, H10 and H11": "1 C at 1.08 Å", "H2": "1 N at 1.01 Å, facing 1 O at 2.54 Å (N–H···O 172°)", "H3 and H4": "1 N at 1.02 Å, facing 1 O at 1.82 to 1.92 Å (N–H···O 171 to 174°)", "H6": "1 O at 0.99 Å, facing 1 O at 1.71 Å (O–H···O 174°)", "O1 and O2": "1 S at 1.45 Å", "O3": "1 C at 1.23 Å", "O4": "1 H at 0.99 Å and 1 C at 1.40 Å", "N1": "1 H at 1.01 Å and 2 C at 1.36 and 1.47 Å (C–N–C 114°)", "N2": "2 H at 1.02 Å (114° apart) and 1 S at 1.61 Å", "S": "2 O at 1.45 Å (117° apart), 1 N at 1.61 Å and 1 C at 1.77 Å", "Cl": "1 C at 1.73 Å"}, "lowest_mixture_of_other_formulas": [{"formula": "C", "share_of_atoms": 0.394}, {"formula": "NH4HCO3", "space_group": "Pccn", "share_of_atoms": 0.303, "formation_energy_eV_per_atom": -0.965, "structure_is_from": "the Materials Project"}, {"formula": "NH4Cl", "space_group": "P-43m", "share_of_atoms": 0.182, "formation_energy_eV_per_atom": -0.706, "structure_is_from": "the Materials Project"}, {"formula": "H2O", "space_group": "R-3", "share_of_atoms": 0.091, "formation_energy_eV_per_atom": -1.067, "structure_is_from": "the Materials Project"}, {"formula": "S", "share_of_atoms": 0.03}], "energy_above_that_mixture_meV_per_atom": 264}, "structure": {"cell": {"a": 8.057, "b": 6.984, "c": 12.166, "beta": 103.46}, "sites": [["C", "2a", 0.0132, 0, 0.4714], ["C", "2a", 0.1142, 0.4663, 0.3522], ["C", "2a", 0.1233, 0.4988, 0.4659], ["C", "2a", 0.247, 0.578, 0.6582], ["C", "2a", 0.2644, 0.4825, 0.315], ["C", "2a", 0.2765, 0.5449, 0.5405], ["C", "2a", 0.2972, 0.269, 0.7718], ["C", "2a", 0.3567, 0.4447, 0.7435], ["C", "2a", 0.366, 0.8728, 0.1381], ["C", "2a", 0.4032, 0.1472, 0.8472], ["C", "2a", 0.4174, 0.5315, 0.3899], ["C", "2a", 0.426, 0.5621, 0.5042], ["C", "2a", 0.4288, 0.699, 0.1075], ["C", "2a", 0.4742, 0.996, 0.2112], ["H", "2a", -0.0057, 0.4286, 0.2948], ["H", "2a", -0.002, 0.5536, 0.6986], ["H", "2a", 0.0316, 0.825, 0.9234], ["H", "2a", 0.0548, 0.0691, 0.9267], ["H", "2a", 0.1664, 0.227, 0.7357], ["H", "2a", 0.2418, 0.8517, 0.6305], ["H", "2a", 0.2623, 0.4567, 0.227], ["H", "2a", 0.3565, 0.011, 0.8699], ["H", "2a", 0.426, 0.1321, 0.2327], ["H", "2a", 0.4531, 0.0978, 0.4391], ["H", "2a", 0.4676, 0.0449, 0.6409], ["O", "2a", 0.051, 0.7879, 0.1346], ["O", "2a", 0.1323, 0.1285, 0.1356], ["O", "2a", 0.1679, 0.9771, 0.5085], ["O", "2a", 0.2834, 0.7665, 0.6962], ["N", "2a", 0.0645, 0.5347, 0.6383], ["N", "2a", 0.1029, 0.9398, 0.9587], ["S", "2a", 0.1478, 0.9363, 0.0949], ["Cl", "2a", 0.3023, 0.5429, 0.0136]], "relaxed_in": "r²SCAN+rVV10", "before_relaxation": {"source": "a measured one from the Crystallography Open Database", "space_group": "P2_1", "cell": {"a": 8.105, "b": 7.118, "c": 12.273, "beta": 103.65}, "sites": [["C", "2a", 0.0103, 0, 0.4705], ["C", "2a", 0.1159, 0.4665, 0.3541], ["C", "2a", 0.1259, 0.4989, 0.4668], ["C", "2a", 0.2497, 0.5769, 0.6577], ["C", "2a", 0.2648, 0.4815, 0.3175], ["C", "2a", 0.2782, 0.5448, 0.5405], ["C", "2a", 0.2977, 0.2746, 0.7717], ["C", "2a", 0.3589, 0.4455, 0.7431], ["C", "2a", 0.3659, 0.8719, 0.139], ["C", "2a", 0.4021, 0.1546, 0.8464], ["C", "2a", 0.4162, 0.5299, 0.391], ["C", "2a", 0.4266, 0.5611, 0.5043], ["C", "2a", 0.4299, 0.7023, 0.1086], ["C", "2a", 0.4715, 0.9933, 0.2117], ["H", "2a", 0.0135, 0.4359, 0.3049], ["H", "2a", 0.0141, 0.5341, 0.6911], ["H", "2a", 0.053, 0.8347, 0.932], ["H", "2a", 0.067, 0.0367, 0.9339], ["H", "2a", 0.1858, 0.2405, 0.7404], ["H", "2a", 0.2559, 0.8358, 0.6441], ["H", "2a", 0.2629, 0.4587, 0.2426], ["H", "2a", 0.3593, 0.0418, 0.8663], ["H", "2a", 0.4294, 0.1072, 0.2306], ["H", "2a", 0.471, 0.0917, 0.4464], ["H", "2a", 0.4864, 0.0419, 0.6361], ["O", "2a", 0.0532, 0.7827, 0.1334], ["O", "2a", 0.1282, 0.1168, 0.1367], ["O", "2a", 0.1632, 0.9744, 0.507], ["O", "2a", 0.2875, 0.7622, 0.6962], ["N", "2a", 0.0672, 0.5356, 0.6381], ["N", "2a", 0.1032, 0.9364, 0.9612], ["S", "2a", 0.147, 0.9306, 0.0958], ["Cl", "2a", 0.3056, 0.5471, 0.0153]]}}, "measured": ["Measured at 298 K: a = 8.105 Å, b = 7.118 Å, c = 12.273 Å and β = 103.65° (Martins et al., CrystEngComm, 2013; COD 7209818). The relaxed volume is 3.2% smaller. In the measured cell, the relaxed fractional coordinates put every atom but H within 0.09 Å of its measured place, and every H within 0.26 Å. A measured place of H is often rough, above all where it was found with X-rays, which hardly see H and put it too near the atom that it is bonded to."], "notes_on_the_results": {"notes": ["DFT reaches this structure both by itself and after a learned potential has taken the relaxation's first steps. No distortion of lower symmetry was looked for, except any that an order of spins or orbitals brings, so the crystal may be unstable against one.", "The strongest bonds, judged by their lengths, form separate C₁₄H₁₁O₄N₂SCl groups, and the shortest contact between those is H–O at 1.71 Å. Between atoms other than H it is O–O at 2.69 Å.", "No moments survive from a start with parallel spins.", "The band gap is indirect, from a point near k = (0.32, 0, 0.01) to the zone-boundary point k = (0.5, 0, −0.5). At their nearest, the two edges' k-points lie 0.28 Å⁻¹ apart. The least direct gap lies at the zone-boundary point k = (0.5, 0, 0). Here k is in the reciprocal axes of the conventional cell."]}, "run_times": {"relaxation_and_ground_state": ["The learned potential PET-MAD, first guess at the structure, which DFT may not use (66 atoms): 42 s on 4 vCPUs (AMD EPYC).", "r²SCAN+rVV10 single point, 2 runs (66 atoms, spin-polarised): 13 s (12 k-points) and 19 s (18 k-points) on 16 vCPUs (AMD EPYC).", "r²SCAN+rVV10 relaxation, 3 runs (66 atoms): from 20 s (12 k-points, 12 steps) to 27 s (12 k-points, 13 steps) on 16 vCPUs (AMD EPYC), summing to 73 s.", "r²SCAN+rVV10 single point with band energies, 3 runs (66 atoms, 18 k-points): from 17 s (bands at 10 k-points) to 43 s (bands at 33 k-points) on 16 vCPUs, summing to 88 s.", "Together these used 54 vCPU-minutes."]}}